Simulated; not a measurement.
{"formula": "Ag2ZnSiSe4", "space_group": "I-4", "property": "core-level binding energy in X-ray photoemission", "of": {"line": "Si 2p3/2"}, "method": {"name": "HSE06 without the valence electrons' spin–orbit coupling, with a core electron taken out of one atom in a supercell of 64 atoms, and the valence electrons relaxed (ΔSCF)", "program": "dft", "known_error": "In our tests without moments, this calculation in HSE06 missed 25 measured lines of B to Ti by 0.45 eV on average, mostly on the low side."}, "notes": ["The hole leaves the supercell charged. The DFT code adds 0.25 eV for its periodic images, with the electrons' permittivity of 6.8 to 7.2 that it gives in r²SCAN.", "Counted from the valence band's top, an energy tells as much of that top as of the atom's charge, and a spectrum that is counted from the Fermi level would lie higher.", "The energies are the calculation's own, with no measured line to set their scale. In the supercell, the DFT code's search for a lower state of the electrons was off. Satellites, vibrations and surfaces are left out.", "The remaining notes are on the crystal's structure and ground state.", "r²SCAN puts Cu's and Ag's filled d levels too high, so such a compound's gap is typically 0.6 to 1.1 eV too narrow, and can close."], "structure": {"cell": {"a": 5.981, "c": 10.79}, "sites": [["Ag", "2a", 0, 0, 0], ["Ag", "2c", 0, 0.5, 0.25], ["Zn", "2b", 0, 0, 0.5], ["Si", "2d", 0, 0.5, 0.75], ["Se", "8g", 0.2096, 0.2645, 0.6295]], "relaxed_in": "r²SCAN", "starting_structure": "a calculated one, made by putting other elements into a structure from the Materials Project or the Crystallography Open Database and relaxing it with the learned potential PET-OMat"}, "values": {"binding_energy_from_the_valence_band_top_eV": 100.27, "counted_from": "the valence band's top"}, "ground_state": {"method": "r²SCAN", "program": "dft", "energy_above_hull_meV_per_atom": 6, "magnetic_order": "none"}, "notes_on_the_results": {"notes": ["The same calculation in plain r²SCAN gives 102.25 eV. Part of that difference is the core's own, and alike in all of the element's crystals."]}, "run_times": {"this_property": ["HSE06 single point (8 atoms, 72 k-points): 19 s on 16 vCPUs (AMD EPYC).", "r²SCAN DFPT permittivity and Born charges with their ground state (8 atoms, 5×5×5 k-mesh, further k-points of its own for the field's response): 24 s on 16 vCPUs (AMD EPYC).", "pydefect, image-charge correction: 2 s on 4 vCPUs (Intel Xeon).", "HSE06 ΔSCF core-level binding energy from a ground state and a spin-polarised core-hole run (64 atoms, 9 k-points): 29 min on 32 vCPUs (AMD EPYC).", "r²SCAN single point (8 atoms, 72 k-points): 5 s on 4 vCPUs (AMD EPYC).", "r²SCAN ΔSCF core-level binding energy from a ground state and a spin-polarised core-hole run (64 atoms, 9 k-points): 95 s on 16 vCPUs (AMD EPYC).", "Together these used 16 vCPU-hours."]}}